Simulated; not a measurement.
{"step": "SiH2I2* → SiH2I* + I*", "covered_by": "iPr-dad*, 1 in the cell, or 0.6 a nm²", "abbreviations": {"iPr-dad": "1,4-diisopropyl-1,4-diazabutadiene, C8H16N2"}, "face": "CoSi(100)", "about": "Part of a network of reactions for the thermal atomic layer deposition of CoSi on itself. The slab was cut from the crystal at rev-vdW-DF2's lattice (a = 4.419 Å), and is 7.5 Å thick, with its lowest 50% of atoms held and Co and Si outermost. In rev-vdW-DF2 it had the lowest surface energy, by only 1 to 3%, of 29 endings of 6 low-index faces that aren't polar, each in its smallest cell, at chemical potentials midway between those of the film's equilibria with its two neighbouring solids. In rev-vdW-DF2's tests of this slab with Cl, CO and an adatom, a finer k-mesh than the energies' moved an energy of adsorption by up to 0.008 eV (0.5%), a wider cell (where the site was the same) by 0.005 eV (0.3%), and more held layers by 0.01 eV (0.7%), where the percentages are of those energies' mean size. The clean slab has no moment in rev-vdW-DF2, but r²SCAN+rVV10 has a magnetic state that is 20 meV an atom lower, which isn't used.", "method": "Plane-wave PAW DFT in our DFT code. rev-vdW-DF2 made the structures and vibrations, from starts that learned potentials proposed, and r²SCAN+rVV10, optB88-vdW and RPBE are single points on those structures. optB88-vdW is close kin to rev-vdW-DF2, so their agreement shows little. RPBE has no dispersion, so it binds large fragments too weakly, to the slab and to each other. A star marks what is adsorbed. Energies are electronic, with no zero-point energy unless they say so. PET-MAD ran with D3 dispersion. The slab is Co64Si64, with its lowest 64 atoms held, in a cell of 1.56 nm² by 25 Å, with a dipole correction. Its k-mesh is 2×2 shifted for structures and 2×2 shifted for energies, which are extrapolated from a Gaussian smearing of 0.2 eV. Each energy had a search for lower electronic states. rev-vdW-DF2's also tested for a magnet, and the other methods have spin only where it found one. In a bond or a structure the slab's atoms are marked (s) and the layer's (l), and z is from the slab's highest atom under the layer alone. Atoms count as bonded within 1.22 times the sum of their covalent radii plus 0.1 Å, and hollows of different stacking aren't told apart. Wavenumbers are with the slab held still, so by the reduced mass the stretch of a bond to one of its atoms is too low, by up to about half where that atom is much the lighter. The layer is held still too, so the stretch of a heavy atom's bond to one of its light atoms can be several times too low. The layer's copies are spectators, and whatever the equation names is added to them. Every structure has that same count, which stay whole on the slab but are arranged anew, and its energy is taken against the layer alone, as its own search arranged it, which needn't be the lowest way. What is added can squeeze the spectators into the rest of a small cell, which can cost more than on a wide face at this coverage. Only a metal atom that is added, bare or in a complex, may bond to spectators, and not if one of its ligands is their like. Any other bond to one counts as another species, and so as another step. Whether such a layer would form, or last at a process's temperature, isn't tested here. Each reactant and product is at its lowest found, in a cell of its own with the whole layer. But SiH2I2* was sought by landing the free molecule, so a lower form may lie behind a barrier. A path may pass through such a form, and the values still count from the given one.", "the_layer_alone_in_rev-vdW-DF2": {"copies_by_their_bonds": {"C to 1 Co; C to 1 Co and 1 Si; N to 1 Co and 1 Si; N to 1 Si": 1}}, "search": "The learned potential PET-MAD began 18 scans and 40 guesses with the bonds half made, tried tops in 80 further arrangements of the spectators, and refined the lowest. DFT tried 3 of its lowest paths, and a lower one may exist. Moves between sites, of the spectators too, are taken to be faster than the step.", "known_errors": ["Against 15 barriers of small molecules on Ru, Rh, Ir and NiAl, derived from measurements (three are those of functionals that match molecular beams, one of them RPBE), the mean absolute error was 0.41 eV (46% of the mean size) in rev-vdW-DF2, 0.50 (55%) in r²SCAN+rVV10, 0.35 (39%) in optB88-vdW and 0.16 (18%) in RPBE. On average rev-vdW-DF2 put the 7 from the gas 0.56 eV (77%) too low, the 5 splittings on the surface 0.29 eV (31%) too low and the 3 recombinations 0.28 eV (22%) too high. In rev-vdW-DF2, 29 differences between them of over 0.2 eV (0.87 on average) were 58% off, and 86% had the right sign. So rev-vdW-DF2 missed our pass mark (0.2 eV and 25%, with differences under 50% off and 85% right in sign). RPBE met it. Trends between faces are barely tested. No measured case had a halogen, a precursor or a large ligand, or was on Mo or a silicide.", "That check is of clean faces. Among spectators only two values were checked, water's binding among O on Ru and CO's barrier to burning among O on Rh (with 0.44 of a layer, against the measured 0.5), and the mean absolute error was 0.18 eV (20% of the mean size) in rev-vdW-DF2, 0.33 (37%) in r²SCAN+rVV10, 0.18 (21%) in optB88-vdW and 0.27 (30%) in RPBE. These are too few for a pass.", "A lower arrangement may exist. A fragment that is no step's reactant has seldom had such a start.", "Of 161 random states and tops on covered faces, a search twice as long from another seed found one lower by over 0.1 eV for 29 (18%), by 1.12 eV at most, and only a higher one for 25. It found one for 1 of the 2 that had none.", "In 14 random cases with no spin in the narrower cells, VASP's r²SCAN+rVV10 gave the saddles' heights over their two ends within 0.008 eV of this program's on average (1.0% of their mean size), and 0.04 eV at worst."], "outcome": "The top is a saddle that was converged on DFT's forces, with a negative curvature along its mode. DFT relaxations from its two sides gave the structures before and after it. Those could stop at 0.05 eV/Å, so either may be a shelf and no true minimum.", "top_above_the_reactants_eV": {"covered": {"rev-vdW-DF2": 0.11, "r²SCAN+rVV10": 0.12, "optB88-vdW": 0.15, "RPBE": 0.22, "range": "0.11 eV, 73% of their mean size (0.04 eV without RPBE)"}}, "top_above_the_free_molecule_eV": {"covered": {"rev-vdW-DF2": -2.49, "r²SCAN+rVV10": -2.71, "optB88-vdW": -2.4, "RPBE": -0.9, "range": "1.81 eV, 85% of their mean size (0.31 eV without RPBE)", "signs": "agree"}, "clean": {"rev-vdW-DF2": -2.4, "r²SCAN+rVV10": -2.6, "optB88-vdW": -2.3, "RPBE": -1.1}}, "top_above_the_products_eV": {"covered": {"rev-vdW-DF2": 0.81, "r²SCAN+rVV10": 0.93, "optB88-vdW": 0.75, "RPBE": 0.76, "range": "0.18 eV, 22% of their mean size (0.18 eV without RPBE)"}, "clean": {"rev-vdW-DF2": 0.57, "r²SCAN+rVV10": 0.72, "optB88-vdW": 0.49, "RPBE": 0.61}}, "reaction_energy_eV": {"covered": {"rev-vdW-DF2": -0.71, "r²SCAN+rVV10": -0.82, "optB88-vdW": -0.6, "RPBE": -0.54, "range": "0.28 eV, 42% of their mean size (0.22 eV without RPBE)", "signs": "agree"}}, "rise_of_the_top_from_the_clean_face_eV": {"rev-vdW-DF2": -0.09, "r²SCAN+rVV10": -0.12, "optB88-vdW": -0.11, "RPBE": 0.19, "range": "0.31 eV, 243% of their mean size (0.03 eV without RPBE)", "signs": "differ, but only by RPBE's"}, "entrance": "PET-MAD pressed the molecule through the layer onto the slab and lifted it off in several ways, and DFT relaxed only the highest point of the lowest one or two, with the height of its centre held and springs that keep its bonds from stretching far, which can raise it. A point whose layer then moved by over 0.8 Å is passed over, so the easiest way in may be lower. It lay 4.7 Å from the slab, and at -0.14 eV against the free molecule in rev-vdW-DF2. So no clear barrier over the gas was seen, but the potential may hide one further in. The layer moved by up to 0.4 Å in that relaxation, so a point further in may lie higher.", "rates": {"about": "By transition-state theory, at kT/h over the highest in free energy of the top and the two sides, with no tunnelling, diffusion or count of equivalent paths. Where two fragments meet, a constant is per site, and is to be multiplied by both coverages. The adsorbate's atoms vibrate harmonically on a rigid slab, with imaginary modes and those under 50 cm⁻¹ raised to that, which understates the entropy of what is loosely bound. They leave out the layer's own vibrations and the entropy of its arrangements.", "°C": [200, 300, 400], "forward": {"rev-vdW-DF2_zero_point_change_to_the_top_eV": -0.03, "rev-vdW-DF2_prefactor_over_the_top_at_300_°C_per_s": "5.8e+12", "log10_rate_constant_per_s": {"rev-vdW-DF2": [11.9, 12.1, 12.2], "r²SCAN+rVV10": [11.8, 12.0, 12.2], "optB88-vdW": [11.5, 11.7, 11.9], "RPBE": [10.7, 11.1, 11.4], "range": [1.2, 1.0, 0.8], "range_without_RPBE": [0.4, 0.4, 0.3]}}, "backward": {"rev-vdW-DF2_zero_point_change_to_the_top_eV": -0.03, "rev-vdW-DF2_prefactor_over_the_top_at_300_°C_per_s": "4.4e+12", "log10_rate_constant_per_s": {"rev-vdW-DF2": [4.2, 5.7, 6.8], "r²SCAN+rVV10": [3.0, 4.7, 5.9], "optB88-vdW": [4.9, 6.3, 7.3], "RPBE": [4.8, 6.2, 7.2], "range": [1.9, 1.6, 1.4], "range_without_RPBE": [1.9, 1.6, 1.4]}}, "from_the_gas": {"about": "Of an ideal gas that is trapped at every collision, and then either leaves or takes this step, on 15 sites a nm². It assumes a free way to where the path begins, which may be a ready hole in the layer, so the real chance may be orders of magnitude lower.", "collisions_per_site_and_s_at_10_Pa": [4800.0, 4400.0, 4000.0], "log10_chance_per_collision_if_the_way_in_is_free": {"rev-vdW-DF2": [0.0, 0.0, 0.0], "r²SCAN+rVV10": [0.0, 0.0, 0.0], "optB88-vdW": [0.0, 0.0, 0.0], "RPBE": [0.0, 0.0, 0.0], "range": [0.0, 0.0, 0.0], "range_without_RPBE": [0.0, 0.0, 0.0]}}}, "in_rev-vdW-DF2": {"apart": {"SiH2I2*": "I to 1 Co; Si to 1 Co; H to 1 Co", "I*": "I to 1 Co and 1 Si", "SiH2I*": "Si to 2 Co and 2 Si; H to 1 Co; I to 1 Co and 1 Si"}, "along_the_path": {"before": {"eV_against_the_top_on_the_structures_mesh": -0.11, "parting_Si2–I5_Å": 2.59, "bonded": "I to 1 Co; Si to 1 Co; H to 1 Co"}, "top": {"eV_against_the_top_on_the_structures_mesh": 0.0, "parting_Si2–I5_Å": 3.6, "bonded": "I to 1 Co; Si to 1 Co; H to 1 Co; I to 1 Co and 1 Si"}, "after": {"eV_against_the_top_on_the_structures_mesh": -0.33, "parting_Si2–I5_Å": 4.47, "bonded": "I to 1 Co; Si to 1 Co and 1 Si; H to 1 Co; I to 1 Co and 1 Si"}}, "at_the_top": {"bonds_to_the_slab_Å": {"I1–Co(s)": [2.59], "Si2–Co(s)": [2.1], "H3–Co(s)": [1.52], "I5–Co(s)": [2.73], "I5–Si(s)": [2.81]}, "own_bonds_Å": {"I1–Si2": 2.61, "Si2–H4": 1.5}, "bader_charge_e": -0.23, "bader_charges_e": {"I1": -0.33, "Si2": 1.32, "H3": -0.22, "H4": -0.63, "I5": -0.37}, "work_function_eV": {"the_layer_alone": 3.91, "with_it": 4.04}, "wavenumbers_cm-1": "69i 41 52 58 82 94 104 232 383 391 462 539 724 1829 2087", "moment_of_the_cell_μB": {"the_layer_alone": 0.19, "with_it": 0}, "to_the_nearest_spectators_Å": ["I5–H(l) 2.82"], "structure_Å": "I1 0.00 0.00 2.44; Si2 1.79 1.83 1.98; H3 3.02 3.20 1.32; H4 2.21 2.07 3.40; I5 -0.72 4.37 2.43; Co(s) -0.66 -0.56 0.01; Co(s) 2.42 2.52 0.09; Si(s) 0.25 3.50 -0.07; Co(s) -0.73 5.60 -0.01; H(l) 1.20 6.38 1.95"}}, "notes": ["Some of the clean face's values are from a cell of another width."], "doubts": ["Some of these results are doubtful; see the notes after them."], "notes_on_the_results": {"doubts": ["In rev-vdW-DF2 2 of 5 starts of SiH2I2* didn't stay as they were. The lowest of those became SiH2I* + I*, 0.13 eV below the given state, which may be short-lived.", "On PET-MAD 11 of 56 starts of SiH2I2* broke up, so it may split where it reaches the slab, as most of those starts put it in a ready hole in the layer. Its state is only the lowest that stayed whole.", "I* has a moment, but r²SCAN+rVV10 would make the whole slab a magnet. So that method ran without spin, and its energy includes rev-vdW-DF2's change with spin, of -0.00 eV.", "The layer alone has a moment, but r²SCAN+rVV10 would make the whole slab a magnet. So that method ran without spin, and its energy includes rev-vdW-DF2's change with spin, of -0.00 eV."]}, "run_times": ["a search for a fragment's layers with the learned potential PET-MAD (284 atoms): 8,229 s on 16 vCPUs (AMD EPYC).", "anneals by molecular dynamics, and relaxations with a learned potential, and not DFT (154 atoms): 117 s on one shared H100.", "relaxations with a learned potential, and not DFT (154 atoms): 3 s on one shared H100.", "rev-vdW-DF2 relaxation of a slab in our DFT code, 5 runs (154 atoms): 309 to 691 s each on 16 vCPUs (AMD EPYC).", "rev-vdW-DF2 single point on a slab in our DFT code, with a search for lower electronic states, 4 runs (154 to 159 atoms): 78 to 5,089 s each on 16 vCPUs (AMD EPYC, Intel Xeon).", "a search for a fragment's poses with the learned potential PET-MAD (133 atoms): 1,487 s on 16 vCPUs (AMD EPYC).", "a search for a step's saddles with the learned potential PET-MAD, 2 runs (133 to 159 atoms): 746 to 2,414 s each on 16 vCPUs (AMD EPYC, Intel Xeon).", "a search for a fragment's poses among spectators with the learned potential PET-MAD (159 atoms): 1,550 s on 16 vCPUs (AMD EPYC).", "rev-vdW-DF2 search for a saddle and its ends in our DFT code, with the learned potential PET-MAD choosing the steps (159 atoms): 6,247 s on 16 vCPUs (Intel Xeon).", "r²SCAN+rVV10 single point on a slab in our DFT code, with a search for lower electronic states, 2 runs (154 to 159 atoms): 317 to 759 s each on 16 vCPUs (Intel Xeon).", "optB88-vdW single point on a slab in our DFT code, with a search for lower electronic states, 2 runs (154 to 159 atoms): 91 to 1,054 s each on 16 vCPUs (Intel Xeon).", "RPBE single point on a slab in our DFT code, with a search for lower electronic states, 2 runs (154 to 159 atoms): 78 to 1,480 s each on 16 vCPUs (Intel Xeon).", "rev-vdW-DF2 force constants of an adsorbate by finite differences in our DFT code (159 atoms): 1,099 s on 16 vCPUs (Intel Xeon)."]}